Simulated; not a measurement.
{"formula": "GaTe", "space_group": "C2/m", "property": "Seebeck coefficient against doping and temperature", "of": {"carriers": "holes"}, "method": {"name": "Boltzmann equation at a constant relaxation time, on r²SCAN's bands with spin–orbit coupling and without rVV10", "program": "The DFT code and BoltzTraP2 26.3.1", "known_error": "In our only tests with gaps over 1 eV in r²SCAN, on three oxides and TiCoSb, whose gaps reach 2.2 eV, it fell short of all 14 measured coefficients, typically by a third. Our checks add no k-points between the lines that a note describes, so a value can occasionally be off by several times what they show, above all where many bands cross near an edge, as in a supercell."}, "notes": ["Each mass is that of one parabolic band with as many holes and the same conductivity or Seebeck coefficient.", "The values without an axis are for grains of all orientations side by side. In so low a symmetry the axes are the conductivity's principal ones, which are found anew at each doping and temperature.", "While one sign of carrier conducts, the coefficient depends on how the relaxation time changes with energy, and not on its length. The second set of values has scattering in proportion to the density of states, which in doped crystals missed measurements by more, nearly always falling short, and sometimes had the wrong sign.", "The highest power factor is sought among the dopings of 10¹⁷ to 10²¹ per cm³ that give the coefficient the carriers' own sign, and leave the Fermi level within 0.5 eV of the gap.", "Doping only moves the Fermi level in the static crystal's bands, which is crude at 10²¹ per cm³. Phonon drag and polarons are left out, and whether the crystal can be so doped or so heated isn't calculated.", "The remaining notes are on the crystal's structure and ground state.", "The gap in r²SCAN+rVV10 is typically 20 to 30% too narrow, by our tests."], "values": {"net_doping_per_cm3": [1e+18, 1e+19, 1e+20, 1e+21], "seebeck_coefficient_microvolt_per_K": {"300 K": [473, 282, 118, 22], "600 K": [565, 368, 179, 46], "900 K": [609, 414, 220, 70]}, "seebeck_coefficient_with_scattering_by_density_of_states_microvolt_per_K": {"300 K": [390, 203, 93, -6], "600 K": [516, 321, 152, -2], "900 K": [569, 374, 186, 11]}, "seebeck_coefficient_by_axis_microvolt_per_K": {"best conducting": {"300 K": [467, 275, 111, 16], "600 K": [556, 359, 170, 34], "900 K": [599, 402, 208, 53]}, "second": {"300 K": [498, 306, 138, 27], "600 K": [587, 390, 196, 55], "900 K": [625, 433, 237, 82]}, "third": {"300 K": [456, 265, 108, 43], "600 K": [570, 374, 196, 80], "900 K": [635, 452, 266, 115]}}, "conductivity_over_relaxation_time_1e18_per_ohm_m_s": {"300 K": [0.054, 0.52, 4.4, 32], "600 K": [0.044, 0.44, 4.1, 31], "900 K": [0.04, 0.4, 3.8, 30]}, "conductivity_over_relaxation_time_by_axis_1e18_per_ohm_m_s": {"best conducting": {"300 K": [0.12, 1.1, 9.0, 52], "600 K": [0.09, 0.89, 8.1, 50], "900 K": [0.078, 0.77, 7.3, 47]}, "second": {"300 K": [0.036, 0.36, 3.5, 34], "600 K": [0.036, 0.36, 3.6, 33], "900 K": [0.036, 0.35, 3.5, 32]}, "third": {"300 K": [0.0086, 0.082, 0.6, 9.4], "600 K": [0.0065, 0.064, 0.59, 9.1], "900 K": [0.0065, 0.065, 0.64, 9.0]}}, "undoped_seebeck_coefficient_microvolt_per_K": {"600 K": -322, "900 K": -200}, "undoped_seebeck_coefficient_with_scattering_by_density_of_states_microvolt_per_K": {"600 K": -275, "900 K": -39}, "undoped_seebeck_coefficient_by_axis_microvolt_per_K": {"best conducting": {"600 K": -711, "900 K": -437}, "second": {"600 K": 309, "900 K": 251}, "third": {"600 K": -962, "900 K": -695}}, "undoped_conductivity_over_relaxation_time_1e18_per_ohm_m_s": {"600 K": 3e-05, "900 K": 0.0034}, "undoped_conductivity_over_relaxation_time_by_axis_1e18_per_ohm_m_s": {"best conducting": {"600 K": 4.2e-05, "900 K": 0.0046}, "second": {"600 K": 3.7e-05, "900 K": 0.0041}, "third": {"600 K": 1.2e-05, "900 K": 0.0016}}, "undoped_carriers_of_each_sign_per_cm3": {"600 K": 260000000000000.0, "900 K": 3.5e+16}, "fermi_level_below_the_valence_band_top_eV": {"300 K": [-0.07, -0.01, 0.07, 0.39], "600 K": [-0.21, -0.09, 0.05, 0.38], "900 K": [-0.37, -0.19, 0.01, 0.36]}, "conductivity_mass_in_electron_masses": {"300 K": [0.52, 0.54, 0.64, 0.88], "600 K": [0.64, 0.65, 0.69, 0.91], "900 K": [0.71, 0.71, 0.74, 0.95]}, "seebeck_mass_in_electron_masses": {"300 K": [0.85, 0.88, 0.95, 0.74], "600 K": [0.87, 0.87, 0.86, 0.77], "900 K": [0.84, 0.83, 0.82, 0.8]}, "highest_power_factor_over_relaxation_time_1e10_W_per_m_K2_s": {"300 K": 6.4, "600 K": 13, "900 K": 20}, "doping_at_that_power_factor_per_cm3": {"300 K": 6e+19, "600 K": 1e+20, "900 K": 2e+20}, "seebeck_coefficient_at_that_power_factor_microvolt_per_K": {"300 K": 148, "600 K": 164, "900 K": 163}, "gap_of_these_bands_eV": 1.28}, "structure": {"cell": {"a": 17.595, "b": 4.084, "c": 10.543, "beta": 105.3}, "sites": [["Ga", "4i", 0.0629, 0, 0.0824], ["Ga", "4i", 0.2604, 0, 0.6986], ["Ga", "4i", 0.3623, 0, 0.583], ["Te", "4i", 0.0409, 0, 0.3253], ["Te", "4i", 0.3395, 0, 0.3249], ["Te", "4i", 0.345, 0, 0.9482]], "relaxed_in": "r²SCAN+rVV10", "starting_structure": "a measured one from the Crystallography Open Database"}, "ground_state": {"method": "r²SCAN+rVV10", "program": "dft", "energy_above_hull_meV_per_atom": 0, "magnetic_order": "none"}, "notes_on_the_results": {"notes": ["The bands have a gap of 1.28 eV, against a gap of 1.33 eV without spin–orbit coupling.", "Within 0.3 eV of their top, the valence bands have maxima at the zone-boundary point k = (1, 0, −0.5) (one valley) and at the zone-boundary point k = (1, 0, 0) (one valley, 0.25 eV lower). Here k is in the reciprocal axes of the conventional cell. Valleys with a barrier of under 15 meV between them count as one. Where two bands cross, the interpolation can make the crossing look like a valley.", "The sums count the calculated bands' states within 1.2 eV of the band edges, with BoltzTraP2's limit on the Fermi function's argument (fd._FD_XMAX) set to 60. For the second set, our script finds the mean squared velocity at each energy in bins of 0.005 meV, on up to eight randomly shifted k-meshes.", "BoltzTraP2 interpolated the bands from 901 k-points that symmetry leaves distinct, and misses further points near the edges by about 1 meV. The crystal's lattice planes lie up to 10.2 Å apart, so each k-point near a band edge was put on a line of 12 across the zone, at right angles to those planes. As a check, the sums were repeated with lines of half as many, and with a Fourier series that is smoother from one line to the next, each time with other random shifts. That changes the given tables of Seebeck coefficients and conductivities by 2% or less, with a coefficient's size taken as at least 86 μV/K and at most 500.", "The undoped values hang on the gap, and the coefficient above all on the assumption that electrons and holes have the same relaxation time. At 600 and 900 K they hold only for a perfect crystal, since a real one's defects can outnumber so few carriers. At 300 K so few carriers cross the gap that they aren't given."]}, "run_times": {"this_property": ["r²SCAN single point, 2 runs (12 atoms): 7 s (36 k-points) and 12 s (120 k-points) on 4 vCPUs (AMD EPYC).", "r²SCAN single point with band energies (12 atoms, 36 k-points, bands at 63 k-points): 13 s on 16 vCPUs (AMD EPYC).", "r²SCAN single point with band energies, 3 runs (12 atoms, 36 k-points): from 7 s (bands at 11 k-points) to 13 s (bands at 18 k-points) on 4 vCPUs (AMD EPYC), summing to 29 s.", "r²SCAN+SOC single point with band energies, 7 runs (12 atoms, 36 k-points): from 15 s (bands at 5 k-points) to 3.4 min (bands at 181 k-points) on 16 vCPUs, summing to 12 min.", "BoltzTraP2, band interpolation and Boltzmann transport, 3 runs (12 atoms, 11 bands): from 24 s to 48 s (both of those: 901 irreducible k-points) on 4 vCPUs (AMD EPYC), summing to 1.9 min.", "BoltzTraP2, band interpolation and search for valleys (12 atoms, 11 bands, 365 irreducible k-points): 11 s on 4 vCPUs (AMD EPYC).", "Together these used 3.4 vCPU-hours."]}}